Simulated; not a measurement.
{"formula": "NaH", "space_group": "Fm-3m", "property": "Seebeck coefficient against doping and temperature", "of": {"carriers": "holes"}, "method": {"name": "Boltzmann equation at a constant relaxation time, on HSE06's bands with spin–orbit coupling, as our own script fitted them to its levels and r²SCAN's", "program": "The DFT code and BoltzTraP2 26.3.1", "known_error": "In our only tests with gaps over 1 eV in r²SCAN, on three oxides and TiCoSb, whose gaps reach 2.2 eV, it fell short of all 14 measured coefficients, typically by a third."}, "notes": ["BoltzTraP2 interpolated the bands from 325 k-points that symmetry leaves distinct, and misses further points near the edges by about 1 meV.", "Each mass is that of one parabolic band with as many holes and the same conductivity or Seebeck coefficient.", "While one sign of carrier conducts, the coefficient depends on how the relaxation time changes with energy, and not on its length. The second set of values has scattering in proportion to the density of states, which in doped crystals missed measurements by more, nearly always falling short, and sometimes had the wrong sign.", "Doping only moves the Fermi level in the static crystal's bands, which is crude at 10²¹ per cm³. Phonon drag and polarons are left out, and whether the crystal can be so doped or so heated isn't calculated.", "The remaining notes are on the crystal's structure and ground state.", "The gap in r²SCAN is typically 20 to 30% too narrow, by our tests."], "caution": "Some of these results are doubtful; see the notes after them.", "values": {"net_doping_per_cm3": [1e+18, 1e+19, 1e+20, 1e+21], "seebeck_coefficient_microvolt_per_K": {"300 K": [734, 536, 340, 165], "600 K": [828, 630, 432, 238], "900 K": [867, 669, 471, 274]}, "seebeck_coefficient_with_scattering_by_density_of_states_microvolt_per_K": {"300 K": [663, 466, 272, 109], "600 K": [783, 585, 388, 208], "900 K": [849, 650, 453, 263]}, "conductivity_over_relaxation_time_1e18_per_ohm_m_s": {"300 K": [0.02, 0.2, 2.0, 20], "600 K": [0.019, 0.19, 1.9, 19], "900 K": [0.019, 0.19, 1.9, 19]}, "fermi_level_below_the_valence_band_top_eV": {"300 K": [-0.15, -0.09, -0.03, 0.05], "600 K": [-0.36, -0.24, -0.12, 0.01], "900 K": [-0.59, -0.42, -0.24, -0.05]}, "conductivity_mass_in_electron_masses": {"300 K": [1.4, 1.4, 1.4, 1.4], "600 K": [1.5, 1.5, 1.5, 1.5], "900 K": [1.5, 1.5, 1.5, 1.5]}, "seebeck_mass_in_electron_masses": {"300 K": [6.4, 6.5, 6.5, 7.0], "600 K": [6.7, 6.7, 6.7, 6.6], "900 K": [6.0, 6.0, 6.0, 5.9]}, "highest_power_factor_over_relaxation_time_1e10_W_per_m_K2_s": {"300 K": 53, "600 K": 110, "900 K": 140}, "doping_at_that_power_factor_per_cm3": {"300 K": 1e+21, "600 K": 1e+21, "900 K": 1e+21}, "seebeck_coefficient_at_that_power_factor_microvolt_per_K": {"300 K": 165, "600 K": 238, "900 K": 274}, "gap_of_these_bands_eV": 4.85}, "structure": {"cell": {"a": 4.796}, "sites": [["Na", "4a", 0, 0, 0], ["H", "4b", 0.5, 0.5, 0.5]], "relaxed_in": "r²SCAN", "starting_structure": "a measured one from the Crystallography Open Database"}, "ground_state": {"method": "r²SCAN", "program": "dft", "energy_above_hull_meV_per_atom": 0, "magnetic_order": "none"}, "notes_on_the_results": {"notes": ["The bands are r²SCAN's, corrected by a fit to HSE06's own levels at 64 k-points. Near the edges the fit misses a point that is left out of it by about 1 meV, on average.", "The bands have a gap of 4.85 eV, against a gap of 4.40 eV in r²SCAN with spin–orbit coupling.", "Within 0.3 eV of their top, the valence bands have maxima at W (6 valleys). Valleys with a barrier of under 15 meV between them count as one.", "The highest power factor is sought among the dopings of 10¹⁷ to 10²¹ per cm³ that give the coefficient the carriers' own sign, and leave the Fermi level within 0.5 eV of the gap. At 300, 600 and 900 K it is still rising at one of those limits.", "The remaining notes are on the crystal's structure and ground state.", "Its volume ends 5% smaller than in the measured structure from which it began, which is beyond the usual error."]}, "run_times": {"this_property": ["r²SCAN+SOC single point with band energies, 5 runs (2 atoms, 7×7×7 k-mesh): from 5 s (bands at 116 k-points) to 7 s (bands at 165 k-points) on 4 vCPUs (AMD EPYC), summing to 28 s.", "Gaussian-process model of a hybrid's correction to the bands, 3 runs: 1 to 2 s each on 4 vCPUs (AMD EPYC), summing to 5 s.", "HSE06+SOC single point with band energies, 2 runs (2 atoms, 6×6×6 k-mesh, light settings): 8 s (bands at 28 k-points) and 8 s (bands at 20 k-points) on 16 vCPUs (AMD EPYC).", "BoltzTraP2, band interpolation and Boltzmann transport (2 atoms, 2 bands, 325 irreducible k-points): 7 s on 4 vCPUs (AMD EPYC).", "BoltzTraP2, band interpolation and search for valleys (2 atoms, 2 bands, 325 irreducible k-points): 5 s on 4 vCPUs (AMD EPYC).", "Together these used 7.3 vCPU-minutes."]}}